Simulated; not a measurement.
{"formula": "InPO4", "space_group": "Pnma", "property": "electric field gradients and quadrupole couplings", "method": {"name": "r²SCAN", "program": "dft", "known_error": "In our tests on 74 crystals, 83 quadrupole couplings of various elements lay typically 10% from the measured ones, and within 25% four times in five, though small ones can be far off."}, "notes": ["The gradients are for atoms at rest. Vzz is the tensor's principal value of largest size. A coupling is the size of eQVzz/h, for the isotope's tabulated quadrupole moment Q (Stone, IAEA, INDC(NDS)-0833, 2021). A site's number counts its element's sites in the structure's order.", "Spin–orbit coupling is left out, which can move the gradients at and beside In. In our tests it moved some heavy elements' by next to nothing, and Bi's in Bi₂Se₃ by over half.", "The remaining notes are on the crystal's structure and ground state.", "A real form can lie above another if it is made at high pressure or temperature. DFT can also misrank two forms, as r²SCAN puts rutile above anatase, and hcp Co above bcc.", "The gap in r²SCAN is typically 20 to 30% too narrow, by our tests."], "caution": "Some of these results are doubtful; see the notes after them.", "values": {"sites": {"In": {"Vzz_1e21_V_per_m2": -14.0, "asymmetry": 0.97, "Vzz_axis": "towards a neighbouring O", "isotope": "115In", "quadrupole_coupling_size_MHz": 262, "highest_NQR_line_MHz": 40.1}, "P": {"Vzz_1e21_V_per_m2": 1.35, "asymmetry": 0.83}, "O1": {"Vzz_1e21_V_per_m2": 9.3, "asymmetry": 0.81, "isotope": "17O", "quadrupole_coupling_size_MHz": 5.76, "highest_NQR_line_MHz": 1.57}, "O2": {"Vzz_1e21_V_per_m2": 9.52, "asymmetry": 0.97, "isotope": "17O", "quadrupole_coupling_size_MHz": 5.89, "highest_NQR_line_MHz": 1.57}, "O3": {"Vzz_1e21_V_per_m2": 10.2, "asymmetry": 0.51, "isotope": "17O", "quadrupole_coupling_size_MHz": 6.34, "highest_NQR_line_MHz": 1.82}}}, "structure": {"cell": {"a": 8.926, "b": 6.923, "c": 4.829}, "sites": [["In", "4a", 0, 0, 0], ["P", "4c", 0.1774, 0.25, 0.4822], ["O", "4c", 0.1219, 0.25, 0.7877], ["O", "4c", 0.3527, 0.25, 0.4611], ["O", "8d", 0.1256, 0.0639, 0.3459]], "relaxed_in": "r²SCAN", "starting_structure": "a calculated one from the Materials Project"}, "ground_state": {"method": "r²SCAN", "program": "dft", "energy_above_hull_meV_per_atom": 6, "magnetic_order": "none"}, "notes_on_the_results": {"notes": ["By Löwdin's projections, In's p orbital along the axis of Vzz holds 0.38 electrons, and the two across it 0.35 each on average. These counts move charge from anions to cations, so they compare only between sites with like neighbours, and to about 0.03 electron. In our tests an imbalance of under 0.2 electron followed the gradient poorly.", "Where the asymmetry is near 1, Vzz's sign and axis say little.", "The remaining notes are on the crystal's structure and ground state.", "The crystal lies 6 meV per atom above another structure of this formula, a measured one (COD 2310636) in space group Cmcm."]}, "run_times": {"this_property": ["r²SCAN single point with electric field gradients (24 atoms, 120 k-points): 17 s on 4 vCPUs (AMD EPYC).", "r²SCAN single point (24 atoms, 120 k-points): 25 s on 4 vCPUs (AMD EPYC).", "Together these used 2.8 vCPU-minutes."]}}